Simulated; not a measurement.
{"formula": "CaAu4Zn2Al", "space_group": "R-3m", "property": "plasma frequency and Fermi velocity", "method": {"name": "r²SCAN", "program": "The DFT code and BoltzTraP2 26.3.1", "known_error": "In our tests on 28 metals, its plasma frequencies missed the measured ones by 13% in the median and were mostly too high, most of all in the magnets Fe and FeSn, at 1.7 and 2.6 times the measured."}, "notes": ["BoltzTraP2 interpolated the bands from 1008 irreducible k-points. The sums over the Fermi surface are at 300 K, without spin–orbit coupling. The plasma frequency is Drude's, unscreened. All electrons are taken to have one mean free path λ, which isn't calculated. Correlations that make electrons heavier are left out."], "values": {"plasma_frequency_eV": 6.55, "rms_fermi_velocity_1e5_m_per_s": 9.88, "resistivity_times_mean_free_path_1e-16_ohm_m2": 11.9, "lowest_plasma_frequency_eV": 5.14, "highest_plasma_frequency_eV": 7.15, "resistivity_times_mean_free_path_along_best_axis_1e-16_ohm_m2": 10.2, "resistivity_times_mean_free_path_along_worst_axis_1e-16_ohm_m2": 17.4}, "structure": {"cell": {"a": 4.428, "c": 26.064}, "sites": [["Ca", "3a", 0, 0, 0], ["Au", "6c", 0, 0, 0.1351], ["Au", "6c", 0, 0, 0.4005], ["Zn", "6c", 0, 0, 0.2477], ["Al", "3b", 0, 0, 0.5]], "relaxed_in": "r²SCAN", "starting_structure": "a calculated one from the Alexandria database"}, "ground_state": {"method": "r²SCAN", "program": "dft", "energy_above_hull_meV_per_atom": 78, "magnetic_order": "none"}, "notes_on_the_results": {"notes": ["The plasma frequency is 7.15 eV in the ab plane and 5.14 along c, with a root mean square of 6.55. On their own k-mesh, these sums have 0.31 states per eV and atom at the Fermi level.", "The resistivity times λ is 10.2 × 10⁻¹⁶ Ω m² in the ab plane and 17.4 along c, with a harmonic mean of 11.9."]}, "run_times": {"this_property": ["r²SCAN single point with band energies (8 atoms, 392 k-points, bands at 66 k-points): 16 s on 4 vCPUs (AMD EPYC).", "r²SCAN single point with band energies, 6 runs (8 atoms, 392 k-points): from 10 s (bands at 144 k-points) to 32 s (bands at 1,008 k-points) on 16 vCPUs (AMD EPYC), summing to 1.7 min.", "BoltzTraP2, band interpolation and Boltzmann transport, 4 runs (8 atoms, 6 bands): from 15 s (144 irreducible k-points) to 20 s (1,008 irreducible k-points) on 4 vCPUs (AMD EPYC), summing to 71 s.", "Together these used 32 vCPU-minutes."]}}